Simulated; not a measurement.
{"material": "amorphous Si₅₉C₄₁ at 2.449 g/cm³", "family": "covalent amorphous films", "design": {"base": "Si", "second": "C", "second_percent": 41, "third": null, "third_percent": 0, "fourth": null, "fourth_percent": 0, "packing": 97}, "nominal_atomic_percent": {"C": 41.0, "Si": 59.0}, "method": "One cell of this glass, which learned potentials quenched from the melt and DFT then relaxed. One cell's values scatter about the glass's. Springs hindered gas molecules from forming while it was hot, and where there is Si they also hinder any O from bonding to C or H. The density is an input. So fast a quench leaves far more dangling bonds than a real film has, and the composition may really crystallise or unmix. VASP then calculated the cells in r²SCAN+rVV10 at one k-point, without spin. A cell counts as relaxed if no force is over 0.15 eV/Å. A learned potential proposes how the ions follow a strain or a field, and directions in which it slides are pinned. That can leave one cell's modulus a fifth too high. The moduli are Voigt's averages, an upper bound. Neighbours are counted within 0.4 Å of the sum of their covalent radii but not across four-membered rings, and their means are over the atoms other than hydrogen. The mean bond length averages each kind of bond's median, and leaves out bonds to hydrogen. The formation energy is from the elements' crystals and molecules, whose runs had their own cutoff and k-meshes, with no correction. The electrons' responses are plain r²SCAN's. The spectrum is of independent electrons on a finer mesh, with the empty bands raised by HSE06's shift. The index is at 633 nm, from ε∞ in a finite field, with that spectrum's dispersion. A defect's absorption can pull a cell's index below √ε∞.", "check_against_measurements": {"summary": "Against measurements on deposited films, at their measured densities, this method's mean error, and its root-mean-square error in a change, were: Young's modulus 15% high and 31% (9 cases, and 4 with no value); index 31% high and 76% (10 cases, and 7 with no value); dielectric constant κ 4% low and 23% (13 cases, and 1 with no value). Over amorphous materials of all sorts, they were 1% high and 2% for 50 bond lengths, and 1% high and 13% for 53 coordination numbers. The index did no better than predicting no change. No formation energy or thermal conductivity was compared.", "properties": {"Young's modulus": {"bar": "missed, with an error in a change of 31%, against a bar of 22% and 143% for predicting no change", "least_change_taken_as_resolved": "37%"}, "dielectric constant κ": {"bar": "missed, with an error in a change of 23%, against a bar of 15% and 40% for predicting no change", "least_change_taken_as_resolved": "27%"}, "mean bond length": {"bar": "missed, with an error in a change of 2.7% among films, against a bar of 2% and 22% for predicting no change", "least_change_taken_as_resolved": "4%"}, "mean coordination number": {"bar": "missed, with an error in a change of 13% (15% among films), against a bar of 10% and 69% for predicting no change", "least_change_taken_as_resolved": "17%"}}, "failed": {"refractive index": "an error in a change of 76%, against a bar of 3.5% and 18% for predicting no change"}}, "atoms_in_the_cell": {"C": 41, "Si": 59}, "density_g_per_cm3": 2.449, "youngs_modulus_gpa": 185.95, "mean_coordination": 3.86, "mean_bond_length_angstrom": 2.01, "formation_energy_ev_per_atom": 0.275, "pressure_gpa": -9.031, "bulk_modulus_gpa": 87.32, "shear_modulus_gpa": 81.195, "hse06_gap_between_levels_at_gamma_ev": 0.235, "failures": ["It gave no response to a field. Its gap in r²SCAN is under 0.25 eV, which is too narrow for a finite field."], "structure_from_the_learned_potential": {"cubic_cell_side_angstrom": 11.338, "positions_angstrom": {"C": [[10.69, 0.085, 3.607], [9.537, 2.181, 5.62], [6.396, 10.103, 6.178], [5.726, 1.383, 6.778], [1.163, 3.288, 10.572], [6.684, 3.912, 5.458], [10.041, 7.13, 6.188], [1.079, 9.122, 5.065], [4.132, 8.733, 4.587], [8.096, 3.313, 8.113], [8.106, 6.068, 3.58], [9.568, 10.537, 6.159], [1.196, 6.58, 9.649], [3.487, 2.27, 5.124], [7.446, 4.651, 10.965], [5.948, 6.817, 5.736], [11.188, 3.987, 6.675], [6.497, 8.825, 3.118], [1.837, 5.928, 6.466], [0.838, 1.379, 0.962], [4.151, 2.763, 10.8], [2.141, 0.177, 3.347], [2.8, 7.108, 7.0], [1.744, 0.089, 9.783], [7.646, 1.137, 4.132], [8.391, 8.581, 8.209], [9.289, 5.912, 9.311], [8.356, 7.485, 0.778], [6.388, 2.154, 1.135], [7.786, 0.19, 8.677], [2.445, 2.518, 7.956], [0.119, 9.71, 7.888], [9.617, 10.25, 10.582], [3.375, 2.735, 2.245], [4.98, 4.376, 7.578], [0.817, 0.912, 5.991], [0.674, 2.917, 3.647], [10.621, 1.422, 8.507], [5.181, 0.219, 3.576], [3.149, 10.607, 7.035], [9.296, 2.517, 10.921]], "Si": [[1.168, 1.78, 9.226], [6.127, 10.81, 9.49], [5.7, 1.661, 10.619], [3.527, 7.197, 3.563], [10.935, 0.083, 7.221], [4.856, 3.394, 1.253], [3.748, 3.643, 9.036], [7.172, 7.171, 2.292], [9.591, 7.053, 4.243], [11.311, 2.577, 5.339], [9.312, 0.513, 4.811], [11.061, 2.812, 0.339], [1.358, 11.09, 0.171], [10.846, 8.961, 6.219], [4.485, 6.044, 6.571], [5.033, 10.956, 7.36], [1.734, 4.832, 9.632], [6.919, 1.793, 8.274], [8.039, 10.161, 7.232], [1.942, 10.114, 8.53], [5.936, 8.55, 5.105], [8.097, 9.285, 0.052], [2.893, 5.467, 4.923], [2.519, 3.42, 3.857], [8.677, 6.731, 7.655], [1.44, 8.272, 3.282], [9.769, 2.786, 7.365], [2.529, 10.121, 2.1], [8.075, 2.894, 4.648], [2.573, 1.261, 6.523], [9.911, 9.971, 2.733], [6.521, 5.562, 4.528], [9.318, 0.736, 9.803], [6.274, 0.396, 5.187], [5.062, 3.01, 6.128], [1.523, 4.185, 7.491], [11.041, 4.099, 2.459], [6.667, 0.828, 2.537], [10.096, 9.065, 9.131], [7.859, 6.364, 10.651], [10.761, 6.941, 9.966], [7.872, 3.317, 0.779], [6.969, 8.47, 9.515], [2.823, 8.974, 5.901], [5.243, 5.734, 2.386], [2.447, 2.483, 0.49], [0.915, 10.953, 4.618], [7.606, 10.082, 2.187], [0.657, 1.215, 2.759], [10.251, 7.396, 0.853], [11.329, 5.792, 6.191], [8.71, 4.297, 2.878], [11.301, 6.498, 2.759], [3.656, 1.236, 3.542], [8.652, 4.06, 9.757], [2.192, 7.714, 8.702], [4.749, 9.757, 3.127], [10.835, 9.709, 0.599], [7.022, 4.635, 7.219]]}}, "structure_relaxed_by_dft": {"cubic_cell_side_angstrom": 11.338, "positions_angstrom": {"C": [[10.698, 0.056, 3.619], [9.527, 2.168, 5.626], [6.406, 10.121, 6.186], [5.727, 1.398, 6.771], [1.18, 3.289, 10.589], [6.659, 3.896, 5.417], [10.068, 7.151, 6.177], [1.098, 9.121, 5.071], [4.145, 8.678, 4.59], [8.088, 3.315, 8.1], [8.112, 6.077, 3.578], [9.583, 10.526, 6.164], [1.169, 6.571, 9.626], [3.474, 2.28, 5.134], [7.397, 4.662, 10.953], [5.985, 6.811, 5.774], [11.18, 3.991, 6.667], [6.497, 8.827, 3.121], [1.86, 5.907, 6.469], [0.847, 1.377, 0.962], [4.15, 2.762, 10.812], [2.152, 0.172, 3.352], [2.812, 7.1, 7.012], [1.784, 0.103, 9.808], [7.665, 1.131, 4.11], [8.392, 8.606, 8.222], [9.255, 5.914, 9.289], [8.348, 7.485, 0.78], [6.397, 2.148, 1.132], [7.806, 0.193, 8.68], [2.453, 2.507, 7.961], [0.134, 9.712, 7.902], [9.61, 10.247, 10.601], [3.372, 2.735, 2.248], [4.968, 4.369, 7.567], [0.816, 0.921, 6.004], [0.663, 2.912, 3.642], [10.627, 1.436, 8.522], [5.183, 0.221, 3.592], [3.165, 10.602, 7.029], [9.276, 2.536, 10.922]], "Si": [[1.167, 1.778, 9.241], [6.141, 10.816, 9.48], [5.699, 1.664, 10.628], [3.515, 7.18, 3.536], [10.94, 0.091, 7.231], [4.862, 3.391, 1.267], [3.746, 3.637, 9.044], [7.172, 7.174, 2.279], [9.579, 7.142, 4.206], [11.301, 2.56, 5.336], [9.32, 0.503, 4.81], [11.056, 2.811, 0.334], [1.36, 11.072, 0.194], [10.871, 8.973, 6.227], [4.482, 6.033, 6.605], [5.036, 10.977, 7.373], [1.735, 4.821, 9.619], [6.915, 1.782, 8.279], [8.051, 10.179, 7.247], [1.968, 10.138, 8.539], [5.979, 8.576, 5.104], [8.059, 9.281, 0.02], [2.903, 5.463, 4.907], [2.502, 3.408, 3.848], [8.723, 6.813, 7.639], [1.445, 8.287, 3.262], [9.76, 2.778, 7.367], [2.555, 10.128, 2.081], [8.083, 2.883, 4.634], [2.58, 1.25, 6.529], [9.91, 9.908, 2.764], [6.521, 5.547, 4.501], [9.32, 0.745, 9.823], [6.289, 0.413, 5.184], [5.042, 3.0, 6.107], [1.518, 4.148, 7.494], [11.041, 4.106, 2.45], [6.67, 0.82, 2.528], [10.091, 9.083, 9.145], [7.821, 6.372, 10.648], [10.737, 6.937, 9.964], [7.864, 3.339, 0.773], [6.904, 8.458, 9.489], [2.83, 8.964, 5.912], [5.236, 5.746, 2.361], [2.451, 2.47, 0.498], [0.936, 10.959, 4.63], [7.608, 10.075, 2.169], [0.662, 1.195, 2.758], [10.233, 7.401, 0.87], [0.003, 5.796, 6.244], [8.708, 4.315, 2.87], [11.296, 6.496, 2.744], [3.658, 1.235, 3.557], [8.618, 4.075, 9.749], [2.174, 7.725, 8.702], [4.751, 9.76, 3.141], [10.834, 9.705, 0.619], [6.97, 4.576, 7.198]]}}, "run_times": ["melt and quenches on learned NEPs in LAMMPS, and an anneal on PET-MAD-S 1.6, 6 runs (100 atoms): 4,509 to 6,367 s each on 4 vCPUs (AMD EPYC).", "r²SCAN+rVV10 relaxation in VASP, 6 runs (100 atoms): 355 to 939 s each on 16 vCPUs (AMD EPYC).", "r²SCAN response to a field in VASP, 3 runs (100 atoms): 661 to 1,560 s each on 16 vCPUs (AMD EPYC, Intel Xeon).", "r²SCAN+rVV10 force constants in VASP, 3 runs (100 atoms): 369 to 633 s each on 16 vCPUs (AMD EPYC, Intel Xeon).", "r²SCAN+rVV10 elastic constants in VASP, 6 runs (100 atoms): 544 to 1,054 s each on 16 vCPUs (AMD EPYC, Intel Xeon).", "HSE06 levels in VASP, 4 runs (100 atoms): 95 to 173 s each on 16 vCPUs (AMD EPYC, Intel Xeon).", "r²SCAN optical spectrum in VASP, 4 runs (100 atoms): 308 to 434 s each on 16 vCPUs (AMD EPYC, Intel Xeon).", "r²SCAN response to a field in VASP, with no result: 74 s on 16 vCPUs (AMD EPYC)."]}